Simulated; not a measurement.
{"molecule": "MoCl4(OH)", "what": "How tetrachloro(hydroxo)molybdenum ionises, takes up an electron and breaks into ions, in the gas", "formula": "HCl4MoO", "ligands": {"OH": "hydroxo"}, "about": "Each species is calculated as one molecule in vacuum, in its lowest form found. Molecules are chosen to fill series, and some have never been made.", "series": ["The ions of MCl4(OH), in the gas", "The ions of MoCl4X, in the gas", "The ions of MoClₙ(OH), in the gas", "Ions by the loss of Cl from MCl4(OH), in the gas", "Ions by the loss of Cl from MoCl4X, in the gas", "Ions by the loss of Cl from MoClₙ(OH), in the gas", "Ions by the loss of OH from MCl4(OH), in the gas", "Ions by the loss of X from MoCl4X, in the gas", "Ions by the loss of OH from MoClₙ(OH), in the gas"], "method": {"program": "PySCF 2.15.1, with density fitting. Our own code converges most of its orbitals, by direct minimisation, moves the atoms, and does some of its sums in a faster order.", "structures": "Relaxed in ωB97X-D3(BJ) and def2-TZVP (def2-SVP on C and H past 12 atoms), with core potentials beyond Kr, and with diffuse s and p functions for an anion. Differences of its forces gave the harmonic vibrations. Hirshfeld's charges and spins rest on spherical, spin-restricted Hartree–Fock atoms in their ground configurations, with fractional fillings.", "search": "A neutral's shapes, conformers and spins were searched with the learned potential OrbMol-v2, and then with DFT. Each ion was relaxed in its likely spins, first in def2-SVP, from the neutral's structure, from forms that the potential proposed and, with up to 8 atoms, from stretched and bent ones. It's the lowest form that any start reached, even if its bonds changed. Other isomers weren't searched for, and may lie lower.", "energies": "Differences of single points on those structures, with all electrons and scalar relativity (X2C), in x2c-TZVPPall with diffuse s, p and d functions (on H, x2c-TZVPall with a diffuse s). Each electronic state is the lowest found in ωB97X-D3(BJ), and the other methods start from it. Open shells are unrestricted, and so is a singlet where that was found to lower it. The main method is ωB97M-V, whose VV10 term is added after convergence, and B2GP-PLYP is a double hybrid. Each species has the spin that is lowest in ωB97M-V, unless all three other functionals put another lower. PBE0, and r²SCAN more so, tend to spread a hole or an extra electron too widely, which makes such ions too stable. An anion counts only if it holds its electron, in ωB97M-V and at its own structure, since the energy of one that doesn't depends on the basis.", "CCSD(T)": "On BHandHLYP's determinant of the same state, in x2c-QZVPPall with diffuse s to f functions (on H, x2c-TZVPPall with diffuse s and p). The empty orbitals are cut to the natural ones with fillings over about 10⁻⁴, and MP2 adds the rest. The valence is correlated, with the outer core of groups 1 to 12 and the filled d shell of groups 13 and 14. It isn't extrapolated to a complete basis.", "shared_terms": "Every method's value includes the same spin–orbit shift, from two-component X2C with Boettger's screening, in a split-valence basis, with 30% exact and 70% non-collinear Slater exchange, whose spin part is scaled where a transition metal's spin would otherwise change. In tests that scaling itself lowered a state by up to 0.14 eV (2% of an ionisation energy), and which states had it isn't recorded. The shift can also miss much of a degenerate level's lowering, which matters most in small radicals of heavy metals. Adiabatic values and thresholds are for 0 K, with the same unscaled zero-point energies. Vertical ones have none. An affinity is positive where the anion lies below the neutral.", "neutrals_whose_search_was_refined_in_PBE0-D3(BJ)_in_dft": ["MoCl4(OH)", "MoCl3(OH)", "MoCl4", "OH"]}, "checks_against_measurements": ["On 24 measured vertical ionisation energies of transition metals' compounds (d⁰ and d¹⁰ halides and oxides, metallocenes and two carbonyls), ωB97M-V is off by a mean of 0.22 eV (2.3%), which passes the limit of 5% that was set beforehand, as do its trends. It had no case like this one, so this counts as unchecked.", "On 23 measured adiabatic ionisation energies of transition metals' compounds (small oxides, carbonyls, Cp compounds and three monofluorides), ωB97M-V is off by a mean of 0.22 eV (2.9%), which passes the limit of 5% that was set beforehand, as do its trends. It had no case like this one, so this counts as unchecked.", "On 36 measured adiabatic electron affinities of transition metals' compounds (mostly oxides and carbonyls, with only two halides), ωB97M-V is off by a mean of 0.20 eV (9.8%), which passes the limit of 12% that was set beforehand, as do its trends. It had no case like this one, so this counts as unchecked.", "On 14 measured vertical detachment energies (two thirds of them of metal halides' closed-shell anions), ωB97M-V is off by a mean of 0.13 eV (2.7%), but that is too few to judge. It gave no value for 1 more. Its mean signed error is -2.0%, and its largest is 0.22 eV. Its differences between related molecules are 17% off, and 5 of the 5 that are clearly not zero have the right sign. The other methods' mean errors are PBE0-D3(BJ) 11.1% on 14, r²SCAN-D4 15.0% on 14, B2GP-PLYP-D3(BJ) 5.4% on 14, CCSD(T) 1.2% on 14.", "On 16 measured thresholds of dissociative ionisation (of halomethanes, three hydrides and three carbonyls), ωB97M-V is off by a mean of 0.25 eV (2.1%), which passes the limit of 3% that was set beforehand, as do its trends. It had no case like this one, so this counts as unchecked.", "Vertical affinities and the other thresholds have no check of their own."], "check_of_the_search": "120 of these molecules, of up to 25 atoms, were drawn at random and calculated again from other starts, with twice the search. Of 63 main-group ones, 59 kept their ionisation energies and adiabatic affinity within 0.05 eV (about 0.5% of an ionisation energy), and in 1 a value changed by over 0.2 eV or only one search found the ion. Of 57 with a transition metal, 54 kept their ionisation energies and adiabatic affinity within 0.05 eV (about 0.5% of an ionisation energy), and in none a value changed by over 0.2 eV or only one search found the ion.", "check_in_a_second_code": "Psi4 1.11 repeated ωB97M-V's single points for 56 small molecules drawn at random, from its own first guess and with no search for the electronic state. Of 99 adiabatic ionisation energies and affinities, 88 agree within 0.02 eV (about 0.2% of an ionisation energy, or 1% of an affinity), and 9 differ by over 0.1 eV. In 8 of those Psi4's total energies are the higher, as they would be if it stopped in a higher state. The median difference is 0.3 meV. ", "doubts": ["Some of these results are doubtful; see the notes after them."], "ionisation": {"vertical_ionisation_energy": {"eV": {"ωB97M-V": 9.53, "PBE0-D3(BJ)": 9.21, "r²SCAN-D4": 8.82, "B2GP-PLYP-D3(BJ)": 8.84, "CCSD(T)": 9.13}, "agreement": "They agree on its sign, and span 0.71 eV (7% of ωB97M-V's).", "of_which_eV": {"spin–orbit": 0.02}}, "adiabatic_ionisation_energy": {"eV": {"ωB97M-V": 9.22, "PBE0-D3(BJ)": 8.99, "r²SCAN-D4": 8.73, "B2GP-PLYP-D3(BJ)": 8.69, "CCSD(T)": 8.93}, "agreement": "They agree on its sign, and span 0.53 eV (6% of ωB97M-V's).", "of_which_eV": {"zero-point": 0.03, "spin–orbit": 0.02}}, "the_ion's_relaxation_from_the_neutral's_structure_in_ωB97M-V_eV": -0.34, "the_orbital_that_is_emptied_in_ωB97M-V": {"percent_on": {"Mo 4d": 58, "Cl 3p": 39}, "rms_radius_Å": 1.7, "without_that_electron_it_is_a": "singlet"}}, "attachment": {"vertical_electron_affinity": {"eV": {"ωB97M-V": 3.8, "PBE0-D3(BJ)": 3.57, "r²SCAN-D4": 3.3, "B2GP-PLYP-D3(BJ)": 3.47, "CCSD(T)": 3.66}, "agreement": "They agree on its sign, and span 0.50 eV (13% of ωB97M-V's).", "of_which_eV": {"spin–orbit": -0.02}}, "adiabatic_electron_affinity": {"eV": {"ωB97M-V": 4.17, "PBE0-D3(BJ)": 3.9, "r²SCAN-D4": 3.69, "B2GP-PLYP-D3(BJ)": 3.83, "CCSD(T)": 4.03}, "agreement": "They agree on its sign, and span 0.48 eV (12% of ωB97M-V's).", "of_which_eV": {"zero-point": -0.01, "spin–orbit": -0.02}}, "anion's_vertical_detachment_energy": {"eV": {"ωB97M-V": 4.44, "PBE0-D3(BJ)": 4.14, "r²SCAN-D4": 3.82, "B2GP-PLYP-D3(BJ)": 4.01, "CCSD(T)": 4.22}, "agreement": "They agree on its sign, and span 0.62 eV (14% of ωB97M-V's).", "of_which_eV": {"spin–orbit": -0.03}}, "the_ion's_relaxation_from_the_neutral's_structure_in_ωB97M-V_eV": -0.38, "the_extra_electron's_orbital_in_the_relaxed_anion_in_ωB97M-V": {"percent_on": {"Mo 4d": 65, "Cl 3p": 32}, "rms_radius_Å": 1.7, "without_that_electron_it_is_a": "doublet"}}, "breaking": {"a_threshold_is": "The least energy that an electron has to bring, for two parts at rest in their lowest forms. An ion can appear later than that, since no barrier or rate of breaking is calculated, and attachment happens only at the molecule's resonances, which aren't calculated either. A negative threshold means that the step gives out energy. To break a bond into neutrals or an ion pair, an electron usually has to excite the molecule first, which can take several eV more than the energy given. Only the breaks that are listed were calculated, and another, such as one within a ligand or the loss of H2 or HX, may need less.", "breaks": [{"parts": [{"species": "MoCl3(OH)", "name": "trichloro(hydroxo)molybdenum", "spins": {"MoCl3(OH)": "triplet"}, "notes": ["Its ions weren't calculated here."]}, {"species": "Cl", "name": "chlorine atom", "spins": {"Cl": "doublet", "Cl⁺": "triplet", "Cl⁻": "singlet"}, "in_ωB97M-V_eV": {"adiabatic ionisation energy": 12.99, "adiabatic electron affinity": 3.59}}], "thresholds": [{"bond dissociation energy at 0 K": "MoCl4(OH) → MoCl3(OH) + Cl", "eV": {"ωB97M-V": 2.07, "PBE0-D3(BJ)": 2.23, "r²SCAN-D4": 2.49, "B2GP-PLYP-D3(BJ)": 2.35, "CCSD(T)": 2.23}, "agreement": "They agree on its sign, and span 0.42 eV (20% of ωB97M-V's).", "of_which_eV": {"zero-point": -0.05, "spin–orbit": -0.02}}, {"dissociative ionisation": "e⁻ + MoCl4(OH) → MoCl3(OH) + Cl⁺ + 2 e⁻", "eV": {"ωB97M-V": 15.06, "PBE0-D3(BJ)": 15.21, "r²SCAN-D4": 15.52, "B2GP-PLYP-D3(BJ)": 15.24, "CCSD(T)": 15.13}, "agreement": "They agree on its sign, and span 0.46 eV (3% of ωB97M-V's).", "of_which_eV": {"zero-point": -0.05, "spin–orbit": 0.01}, "dissociation_energy_of_MoCl4(OH)⁺_into_these_in_ωB97M-V_eV": 5.83}, {"dissociative attachment": "e⁻ + MoCl4(OH) → MoCl3(OH) + Cl⁻", "eV": {"ωB97M-V": -1.51, "PBE0-D3(BJ)": -1.29, "r²SCAN-D4": -1.08, "B2GP-PLYP-D3(BJ)": -1.16, "CCSD(T)": -1.3}, "agreement": "They agree on its sign, and span 0.43 eV (28% of ωB97M-V's).", "of_which_eV": {"zero-point": -0.05, "spin–orbit": 0.02}, "dissociation_energy_of_MoCl4(OH)⁻_into_these_in_ωB97M-V_eV": 2.65}]}, {"parts": [{"species": "MoCl4", "name": "molybdenum tetrachloride", "spins": {"MoCl4": "triplet", "MoCl4⁺": "doublet", "MoCl4⁻": "quartet"}, "in_ωB97M-V_eV": {"adiabatic ionisation energy": 8.97, "adiabatic electron affinity": 2.92}}, {"species": "OH", "name": "hydroxyl radical", "spins": {"OH": "doublet", "OH⁺": "triplet", "OH⁻": "singlet"}, "in_ωB97M-V_eV": {"adiabatic ionisation energy": 12.98, "adiabatic electron affinity": 1.7}}], "thresholds": [{"bond dissociation energy at 0 K": "MoCl4(OH) → MoCl4 + OH", "eV": {"ωB97M-V": 2.39, "PBE0-D3(BJ)": 2.43, "r²SCAN-D4": 2.65, "B2GP-PLYP-D3(BJ)": 2.62, "CCSD(T)": 2.57}, "agreement": "They agree on its sign, and span 0.26 eV (11% of ωB97M-V's).", "of_which_eV": {"zero-point": -0.14, "spin–orbit": 0.02}}, {"dissociative ionisation": "e⁻ + MoCl4(OH) → MoCl4⁺ + OH + 2 e⁻", "eV": {"ωB97M-V": 11.36, "PBE0-D3(BJ)": 11.23, "r²SCAN-D4": 11.27, "B2GP-PLYP-D3(BJ)": 11.22, "CCSD(T)": 11.36}, "agreement": "They agree on its sign, and span 0.14 eV (1% of ωB97M-V's).", "of_which_eV": {"zero-point": -0.13, "spin–orbit": 0.02}, "dissociation_energy_of_MoCl4(OH)⁺_into_these_in_ωB97M-V_eV": 2.14}, {"dissociative ionisation": "e⁻ + MoCl4(OH) → MoCl4 + OH⁺ + 2 e⁻", "eV": {"ωB97M-V": 15.37, "PBE0-D3(BJ)": 15.39, "r²SCAN-D4": 15.65, "B2GP-PLYP-D3(BJ)": 15.55, "CCSD(T)": 15.49}, "agreement": "They agree on its sign, and span 0.28 eV (2% of ωB97M-V's).", "of_which_eV": {"zero-point": -0.18, "spin–orbit": 0.02}, "dissociation_energy_of_MoCl4(OH)⁺_into_these_in_ωB97M-V_eV": 6.14}, {"dissociative attachment": "e⁻ + MoCl4(OH) → MoCl4⁻ + OH", "eV": {"ωB97M-V": -0.53, "PBE0-D3(BJ)": -0.26, "r²SCAN-D4": 0.15, "B2GP-PLYP-D3(BJ)": -0.05, "CCSD(T)": -0.26}, "agreement": "They disagree on its sign, and span 0.68 eV (128% of ωB97M-V's).", "of_which_eV": {"zero-point": -0.17, "spin–orbit": 0.02}, "dissociation_energy_of_MoCl4(OH)⁻_into_these_in_ωB97M-V_eV": 3.63}, {"dissociative attachment": "e⁻ + MoCl4(OH) → MoCl4 + OH⁻", "eV": {"ωB97M-V": 0.69, "PBE0-D3(BJ)": 0.85, "r²SCAN-D4": 1.04, "B2GP-PLYP-D3(BJ)": 0.88, "CCSD(T)": 0.79}, "agreement": "They agree on its sign, and span 0.35 eV (51% of ωB97M-V's).", "of_which_eV": {"zero-point": -0.14, "spin–orbit": 0.02}, "dissociation_energy_of_MoCl4(OH)⁻_into_these_in_ωB97M-V_eV": 4.85}, {"ion pair": "e⁻ + MoCl4(OH) → MoCl4⁺ + OH⁻ + e⁻", "eV": {"ωB97M-V": 9.66, "PBE0-D3(BJ)": 9.66, "r²SCAN-D4": 9.65, "B2GP-PLYP-D3(BJ)": 9.49, "CCSD(T)": 9.59}, "agreement": "They agree on its sign, and span 0.17 eV (2% of ωB97M-V's).", "of_which_eV": {"zero-point": -0.12, "spin–orbit": 0.02}}]}], "notes": ["Some or all of the channels that give an ion of MoCl3(OH) are missing here, and they may need much less than those given."]}, "structures": [{"species": "MoCl4(OH)", "spin": "doublet", "⟨S²⟩_in_ωB97M-V": 0.76, "in_ωB97X-D3(BJ)": {"parts": [{"part": "Mo", "count": 1, "Hirshfeld_charge_e": 0.74, "Hirshfeld_spin": 0.78}, {"part": "Cl", "count": 2, "distances_Å": {"Mo–Cl": 2.221}, "Hirshfeld_charge_e": -0.12, "Hirshfeld_spin": 0.05}, {"part": "Cl", "count": 1, "distances_Å": {"Mo–Cl": 2.319}, "Hirshfeld_charge_e": -0.24, "Hirshfeld_spin": 0.07}, {"part": "Cl", "count": 1, "distances_Å": {"Mo–Cl": 2.273}, "Hirshfeld_charge_e": -0.18, "Hirshfeld_spin": 0.08}, {"part": "OH", "count": 1, "distances_Å": {"Mo–O": 1.824}, "Hirshfeld_charge_e": -0.08, "Hirshfeld_spin": -0.01}], "angles_degrees": {"Cl–Mo–Cl": [90, 92, 114, 176], "Cl–Mo–O": [87, 89, 123]}, "zero_point_energy_eV": 0.516, "harmonic_wavenumbers_cm⁻¹": "62 104 112 147 165 177 276 344 376 401 427 432 697 774 3828", "atoms_Å": "Mo 0.000 0.000 0.000; Cl 0.811 -1.834 -0.957; Cl -1.553 -1.282 1.150; Cl 0.984 0.544 1.916; Cl 1.411 1.329 -1.188; O -1.412 0.931 -0.682; H -2.305 0.668 -0.424"}}, {"species": "MoCl4(OH)⁺", "spin": "singlet", "spins_relaxed": ["singlet", "triplet"], "starts_relaxed": {"by the learned potential": 42, "by DFT": 16}, "in_ωB97X-D3(BJ)": {"parts": [{"part": "Mo", "count": 1, "Hirshfeld_charge_e": 0.86}, {"part": "Cl", "count": 2, "distances_Å": {"Mo–Cl": 2.163}, "Hirshfeld_charge_e": 0.07}, {"part": "Cl", "count": 1, "distances_Å": {"Mo–Cl": 2.251}, "Hirshfeld_charge_e": -0.04}, {"part": "Cl", "count": 1, "distances_Å": {"Mo–Cl": 2.21}, "Hirshfeld_charge_e": 0.01}, {"part": "OH", "count": 1, "distances_Å": {"Mo–O": 1.799}, "Hirshfeld_charge_e": 0.04}], "angles_degrees": {"Cl–Mo–Cl": [83, 93, 94, 114, 123], "Cl–Mo–O": [82, 95, 164]}, "zero_point_energy_eV": 0.547, "harmonic_wavenumbers_cm⁻¹": "51 103 169 171 202 229 285 386 464 471 481 558 651 825 3772", "atoms_Å": "Mo 0.000 0.000 0.000; Cl 0.805 -1.749 -0.986; Cl -1.436 -0.138 1.728; Cl 1.506 -0.049 1.616; Cl 0.727 1.880 -0.788; O -1.536 0.023 -0.936; H -2.501 0.002 -0.842"}}, {"species": "MoCl4(OH)⁻", "spin": "triplet", "⟨S²⟩_in_ωB97M-V": 2.01, "spins_relaxed": ["singlet", "triplet"], "electronic_energies_of_other_low_spins_over_this_one_eV": {"singlet": {"ωB97M-V": 0.36, "PBE0-D3(BJ)": 0.37, "r²SCAN-D4": 0.4, "B2GP-PLYP-D3(BJ)": 0.38, "note": "This is a mixture of spins (⟨S²⟩ is 1.00 in ωB97M-V), so the pure singlet's gap may differ much. It's probably about twice as large."}}, "starts_relaxed": {"by the learned potential": 42, "by DFT": 14}, "in_ωB97X-D3(BJ)": {"parts": [{"part": "Mo", "count": 1, "Hirshfeld_charge_e": 0.56, "Hirshfeld_spin": 1.65}, {"part": "Cl", "count": 2, "distances_Å": {"Mo–Cl": 2.287}, "Hirshfeld_charge_e": -0.28, "Hirshfeld_spin": 0.06}, {"part": "Cl", "count": 1, "distances_Å": {"Mo–Cl": 2.428}, "Hirshfeld_charge_e": -0.41, "Hirshfeld_spin": 0.08}, {"part": "Cl", "count": 1, "distances_Å": {"Mo–Cl": 2.369}, "Hirshfeld_charge_e": -0.38, "Hirshfeld_spin": 0.11}, {"part": "OH", "count": 1, "distances_Å": {"Mo–O": 1.863}, "Hirshfeld_charge_e": -0.2, "Hirshfeld_spin": 0.04}], "angles_degrees": {"Cl–Mo–Cl": [90, 92, 122, 176], "Cl–Mo–O": [84, 91, 119]}, "zero_point_energy_eV": 0.525, "harmonic_wavenumbers_cm⁻¹": "79 110 144 146 150 167 232 292 336 378 417 629 720 912 3755", "atoms_Å": "Mo 0.000 0.000 0.000; Cl 0.804 -1.891 -1.006; Cl -1.612 -1.329 1.237; Cl 0.878 0.778 1.963; Cl 1.435 1.382 -1.283; O -1.505 0.838 -0.709; H -2.296 0.434 -0.320"}}], "notes_on_the_results": {"doubts": ["ωB97M-V is 0.40 eV from CCSD(T) for the vertical ionisation energy, so the main value is unsure.", "CCSD(T) is unsure, since its triples move it by 0.81 eV for e⁻ + MoCl4(OH) → MoCl4⁻ + OH (and over 0.6 eV for the vertical ionisation energy and 2 more thresholds)."]}, "run_times": ["ωB97X-D3(BJ) relaxations of a neutral species, with its vibrations, and its single points in four functionals and with spin–orbit coupling, and its ions at that structure, its Hartree–Fock orbitals and its dipole in small fields, in PySCF, 2 runs (5 to 7 atoms): 1,168 to 1,564 s each on 8 vCPUs (AMD EPYC, Intel Xeon).", "CCSD(T) in a quadruple-zeta basis, in PySCF, 6 runs (7 atoms): 457 to 4,761 s each on 32 vCPUs (AMD EPYC, Intel Xeon).", "search over the ions' shapes, conformers and spins, with the learned potential OrbMol-v2, 2 runs (5 to 7 atoms): 22 to 52 s each on 4 vCPUs (AMD EPYC).", "ωB97X-D3(BJ) relaxations of a cation, with its vibrations, and its single points in four functionals and with spin–orbit coupling, in PySCF, 2 runs (5 to 7 atoms): 556 to 2,801 s each on 8 vCPUs (AMD EPYC).", "ωB97X-D3(BJ) relaxations of an anion, with its vibrations, and its single points in four functionals and with spin–orbit coupling, in PySCF, 2 runs (5 to 7 atoms): 1,162 to 2,270 s each on 8 vCPUs (AMD EPYC).", "ωB97X-D3(BJ) relaxations of a neutral species, with its vibrations, and its single points in four functionals and with spin–orbit coupling, in PySCF (6 atoms): 577 s on 4 vCPUs (AMD EPYC).", "CCSD(T) in a quadruple-zeta basis, in PySCF, 7 runs (5 to 6 atoms): 1,233 to 4,319 s each on 16 vCPUs (AMD EPYC, Intel Xeon).", "ωB97X-D3(BJ) relaxations of a neutral species, with its vibrations, and its single points in four functionals and with spin–orbit coupling, and its ions at that structure, its Hartree–Fock orbitals and its dipole in small fields, in PySCF, 2 runs (1 to 2 atoms): 20 to 21 s each on 4 vCPUs (AMD EPYC).", "CCSD(T) in a quadruple-zeta basis, in PySCF, 6 runs (1 to 2 atoms): 6 to 10 s each on 4 vCPUs (AMD EPYC).", "ωB97X-D3(BJ) relaxations of a cation, with its vibrations, and its single points in four functionals and with spin–orbit coupling, in PySCF, 2 runs (1 to 2 atoms): 14 to 16 s each on 4 vCPUs (AMD EPYC).", "ωB97X-D3(BJ) relaxations of an anion, with its vibrations, and its single points in four functionals and with spin–orbit coupling, in PySCF, 2 runs (1 to 2 atoms): 13 to 16 s each on 4 vCPUs (AMD EPYC)."]}